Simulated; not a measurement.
{"formula": "Li2Mg[B6O7(OH)6]2·2H2O", "space_group": "P-1", "property": "effective masses", "method": {"name": "r²SCAN+rVV10 without spin–orbit coupling or phonons, as the bare bands' conductivity masses, averaged over each edge's carriers at 300 K", "program": "The DFT code and BoltzTraP2 26.3.1", "known_error": "We have no test on bands as narrow as its holes', whose masses depend strongly on the functional, and whose real carriers often hop as small polarons, while in our tests the electrons' masses of 12 semiconductors were 8% off HSE06's."}, "notes": ["A carrier's mass is the harmonic mean over directions.", "The distance to the next band is the least at one k-point, among the states within 0.1 eV of the edge.", "A density-of-states mass gives the effective density of states at 300 K, and can lie under the conductivity mass where a band isn't parabolic.", "Coordinates of k are in the reciprocal axes of the conventional cell.", "The remaining notes are on the crystal's structure and ground state.", "The gap in r²SCAN+rVV10 is typically 20 to 30% too narrow, by our tests."], "caution": "Some of these results are doubtful; see the notes after them.", "structure": {"cell": {"a": 6.881, "b": 9.044, "c": 9.25, "alpha": 70.53, "beta": 87.92, "gamma": 68.82}, "sites": [["Li", "2i", 0.2627, 0.7404, 0.7867], ["Mg", "1a", 0, 0, 0], ["H", "2i", 0.0667, 0.0259, 0.2689], ["H", "2i", 0.1015, 0.2674, 0.1705], ["H", "2i", 0.3025, 0.0474, 0.4324], ["H", "2i", 0.3397, 0.7643, 0.1585], ["H", "2i", 0.3456, 0.0281, 0.0567], ["H", "2i", 0.3588, 0.3806, 0.1638], ["H", "2i", 0.4138, 0.3445, 0.0132], ["H", "2i", 0.4964, 0.56, 0.6138], ["B", "2i", 0.0444, 0.502, 0.8255], ["B", "2i", 0.1094, 0.1133, 0.6531], ["B", "2i", 0.1379, 0.6524, 0.255], ["B", "2i", 0.2223, 0.6894, 0.4946], ["B", "2i", 0.2534, 0.2143, 0.8424], ["B", "2i", 0.4874, 0.0558, 0.6899], ["O", "2i", 0.0338, 0.8144, 0.4821], ["O", "2i", 0.0374, 0.6454, 0.8516], ["O", "2i", 0.0642, 0.9736, 0.7706], ["O", "2i", 0.0852, 0.2468, 0.7245], ["O", "2i", 0.1335, 0.5065, 0.2248], ["O", "2i", 0.2095, 0.7616, 0.125], ["O", "2i", 0.2184, 0.1009, 0.9879], ["O", "2i", 0.2355, 0.3747, 0.8526], ["O", "2i", 0.272, 0.6022, 0.3935], ["O", "2i", 0.3099, 0.0193, 0.3377], ["O", "2i", 0.3232, 0.0536, 0.6144], ["O", "2i", 0.3646, 0.6512, 0.6142], ["O", "2i", 0.4595, 0.1333, 0.7981], ["O", "2i", 0.4705, 0.3112, 0.119]], "relaxed_in": "r²SCAN+rVV10", "starting_structure": "a calculated one from the Materials Project"}, "values": {"electron_mass_mₑ": 0.6, "electron_masses_by_direction_mₑ": {"at 10° from [01−1]": 0.53, "at 11° from the normal to the bc plane": 0.63, "at 3° from [011]": 0.65}, "electron_mass_within_layers_mₑ": 0.59, "electron_density_of_states_mass_mₑ": 0.59, "effective_density_of_conduction_states_at_300_K_per_cm3": 1.1e+19, "conduction_bottom_at": "Γ", "distance_to_the_next_conduction_band_eV": 1.6, "hole_mass_mₑ": 27, "hole_masses_by_direction_mₑ": {"at 10° from b": 16, "at 22° from [101]": 36, "at 14° from [10−1]": 48}, "hole_mass_within_layers_mₑ": 23, "hole_density_of_states_mass_mₑ": 16, "effective_density_of_valence_states_at_300_K_per_cm3": 1.7e+21, "valence_top_at": "near k = (0.33, 0, 0.38)", "distance_to_the_next_valence_band_eV": 0.0}, "ground_state": {"method": "r²SCAN+rVV10", "program": "dft", "energy_above_hull_meV_per_atom": 0, "magnetic_order": "none"}, "notes_on_the_results": {"notes": ["HSE06 puts the valence top at zone-boundary point k = (0.5, 0, 0), so the holes' masses may differ from these."]}, "run_times": {"this_property": ["r²SCAN+rVV10 single point with band energies, 6 runs (59 atoms, 24 k-points): from 9 s (bands at 1 k-point) to 63 s (bands at 320 k-points) on 16 vCPUs (AMD EPYC), summing to 4.1 min.", "BoltzTraP2, band interpolation and Boltzmann transport (59 atoms, 10 bands, 481 irreducible k-points): 11 s on 4 vCPUs (Intel Xeon).", "Together these used 66 vCPU-minutes."]}}